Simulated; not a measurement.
{"film": "amorphous In–Ga–Zn oxide (In:Ga:Zn = 1:1:4)", "defect": "one added H", "method": "Plane-wave PAW DFT in VASP 6.6.1, with the potentials In_d, Ga_d_GW, Zn, O and H, at 450 eV, in a periodic amorphous cell of about 72 metal atoms, made self-consistent at the one k-point (¼, ¼, ¼). Each run begins with a rough one in PBEsol, which in a charged cell gives a BRMIX warning, as it starts from neutral atoms. Every run is a single point at a structure that r²SCAN relaxed in our DFT code, in a cell that a learned potential had quenched. A defect's structure is a minimum from a search about one site. It needn't be the lowest there, nor its charge the stable one. The cell has one defect for about 100 O, and a uniform background cancels any charge. Its O are matched to the perfect film's by the least movement, which also names any vacant site, and a distance from the defect is from the nearest of that site and its H. The O K edge is the absorption of X-rays by one O's 1s electron, in the dipole approximation, as the mean of three polarisations. The cell is made self-consistent, without spin, with a whole 1s electron or half of one taken from that O and from the cell, in the meta-GGA r²SCAN or LAK. With that density held, the empty levels are found at four special k-points. A line's energy is its level, plus the cost in total energy of the whole hole in the same functional, plus one constant for each method, which puts crystalline ZnO's highest peak at 537.6 eV, the median of seven published spectra, which span 1.1 eV. Lines are Gaussians, 1 eV wide at half height, and there are no vibrations or excitations of a second electron. Everything is for 528 to 548 eV. The edge is where the cross-section first reaches 0.25 Mb, the mean energy is weighted by it, and a peak is a maximum that stands out by 3% of the highest. An initial-state shift is the depth of r²SCAN's 1s level with no hole, less the mean in the perfect cell. For that, the levels of the half of the atoms that lie furthest from the defect are aligned with the perfect cell's. The O is the hydroxyl's, or at a vacancy the one within 4 Å whose level the vacancy changes most, up or down. It's compared with the O at the same site of the perfect film. A film's spectrum would be the mean over all its O. The initial-state shifts aren't corrected for the charged defect's periodic images or background. In, Ga and Zn count as bonded to O within 2.65, 2.35 and 2.5 Å, and to H within 2.45, 2.2 and 2.25, and H to O within 1.3.", "film's_making": "The film is modelled by 6 cubic, periodic and stoichiometric cells of 156 atoms, with no surface and no hydrogen of their own. A learned potential cooled each from a melt, at 10 K/ps from 1,900 to 700 K, at no pressure. 2 more of this film's cells were dropped for beginning to crystallise. r²SCAN relaxed the cells to zero pressure, though a cube keeps a shear stress of about 1 GPa, and aged them: it put a vacancy (neutral, and +2) or a proton at each O, or a hydride beside each metal atom, relaxed, undid that and relaxed again, and kept any form that was over 0.04 eV lower with no O–O or metal–metal bond. A wider search can still find lower ones. A sputtered or ALD film isn't made so, and its structure may differ.", "known_errors": "At three sites in r²SCAN with a whole hole, a 3×3×3 mesh in place of the four k-points changed the cross-section by 1% on average, and moved the edge and peaks by at most 0.1 eV, though a faint peak can come or go. No larger cell was tried, and no second code has repeated a spectrum.", "lab_check": "Six measured peaks of crystalline β-Ga₂O₃, In₂O₃ and Mg(OH)₂ were compared with our nearest ones. On the scale that we had fixed beforehand, from the highest peaks of ZnO and MgO, r²SCAN's with a whole hole were 1.0 eV off on average, or 30% of the peaks' spacing, which misses our bar of 15%. That matched different peaks of MgO, so after seeing the spectra we set the scale here on ZnO alone. On it the miss is 0.5 eV (15%) with a whole hole in either functional, which is no fresh test. Half a hole does as well on the oxides, but gives no separate first peak in the hydroxide. The heights weren't checked, and we found no measured spectrum of a film like these or of a defect.", "series": "O K edges: added H atoms in amorphous In–Ga–Zn oxide (In:Ga:Zn = 1:1:4)", "cell": {"name": "cell 2, site 110", "atoms_with_no_defect": "In12 Ga12 Zn48 O84", "side_Å": 12.43, "film's_density_g/cm³": 5.7}, "charge": "+1", "hydrogen_is": "a hydroxyl", "atoms_within_4_Å_of_the_defect_or_described_below,_by_their_numbers_in_this_cell,_xyz_in_Å": "H 156: 0.00 0.00 0.00; O 116: -0.29 0.22 0.91; O 149: 0.37 -0.27 -1.85; Zn 27: -1.07 1.07 -1.76; Zn 58: 1.24 -0.53 1.94; Zn 60: -2.28 -0.23 0.81; Zn 35: 2.13 0.26 -1.44; O 148: 2.48 -0.72 0.21; O 101: -2.47 -0.22 -1.14; Zn 66: -0.73 2.27 1.35; O 110: -0.94 2.68 -0.67; Zn 25: 1.98 -2.71 0.29; Zn 34: 1.01 3.25 -0.66; O 118: -2.66 1.60 1.55; O 107: 1.47 -2.42 2.10; O 85: 1.69 0.94 3.05; O 90: 2.38 2.18 -1.63; Zn 38: -0.10 -0.70 -3.63; O 95: -2.66 -1.74 1.97; O 76: 1.30 3.30 1.26; Ga 21: -2.71 -1.82 -1.97", "about_this_form": ["The film doesn't go back once this defect is undone, so its changes include a lasting rearrangement."], "O": "atom 116", "is": "a hydroxyl's O", "neighbours_(and_how_many_O_each_metal_has)": "Zn at 1.99 Å (4 O), Zn at 2.04 Å (5 O), Zn at 2.14 Å (5 O); H at 0.984 Å", "from_the_defect_Å": 0.98, "in_the_perfect_film": "Zn at 1.90 Å (4 O), Zn at 1.95 Å (4 O), Zn at 2.03 Å (4 O), Zn at 2.07 Å (4 O)", "moved_from_there_Å": 0.17, "initial-state_shift_in_r²SCAN_eV": 0.54, "of_which_the_change_from_the_perfect_film_eV": 0.89, "absorption_in_the_perfect_film": {"cross-section_in_Mb_at_every_0.5_eV_from_528_eV": {"r²SCAN, whole hole": "0.00 0.00 0.00 0.00 0.00 0.01 0.04 0.11 0.21 0.41 0.66 0.82 0.87 0.97 1.01 0.89 0.76 0.80 0.85 0.81 0.75 0.64 0.52 0.48 0.48 0.50 0.49 0.48 0.48 0.46 0.43 0.44 0.48 0.53 0.57 0.57 0.52 0.47 0.42 0.37 0.33", "r²SCAN, half a hole": "0.00 0.00 0.00 0.00 0.01 0.04 0.09 0.15 0.26 0.44 0.60 0.70 0.84 0.97 1.00 0.91 0.89 0.98 1.03 1.03 0.92 0.74 0.63 0.60 0.62 0.64 0.62 0.62 0.59 0.53 0.53 0.55 0.58 0.63 0.69 0.68 0.64 0.58 0.49 0.42 0.38", "LAK, whole hole": "0.00 0.00 0.00 0.00 0.00 0.01 0.05 0.14 0.26 0.46 0.69 0.81 0.87 0.97 0.98 0.84 0.74 0.78 0.80 0.74 0.68 0.58 0.49 0.46 0.47 0.49 0.48 0.46 0.46 0.44 0.41 0.42 0.47 0.53 0.58 0.56 0.51 0.46 0.41 0.36 0.32"}, "peaks_in_eV_(and_Mb)": {"r²SCAN, whole hole": "534.9 (1.02), 537.0 (0.85), 545.2 (0.58)", "r²SCAN, half a hole": "534.8 (1.01), 537.3 (1.04), 540.4 (0.64), 545.1 (0.69)", "LAK, whole hole": "534.8 (1.00), 536.8 (0.81), 540.7 (0.49), 545.1 (0.58)"}, "edge_eV": {"r²SCAN, whole hole": 532.11, "r²SCAN, half a hole": 531.96, "LAK, whole hole": 531.97}, "mean_energy_eV": {"r²SCAN, whole hole": 539.01, "r²SCAN, half a hole": 539.25, "LAK, whole hole": 538.94}}, "absorption_with_the_defect": {"cross-section_in_Mb_at_every_0.5_eV_from_528_eV": {"r²SCAN, whole hole": "0.00 0.00 0.00 0.00 0.00 0.00 0.00 0.00 0.01 0.03 0.07 0.14 0.26 0.43 0.63 0.83 1.03 1.25 1.38 1.35 1.35 1.38 1.19 1.06 0.95 0.72 0.57 0.51 0.44 0.36 0.32 0.33 0.33 0.33 0.35 0.38 0.36 0.37 0.37 0.35 0.36", "r²SCAN, half a hole": "0.00 0.00 0.00 0.00 0.00 0.00 0.00 0.01 0.02 0.05 0.09 0.15 0.23 0.34 0.43 0.52 0.67 0.88 1.01 1.05 1.17 1.28 1.38 1.53 1.47 1.27 1.07 0.89 0.72 0.60 0.53 0.47 0.42 0.43 0.48 0.46 0.44 0.44 0.42 0.43 0.42", "LAK, whole hole": "0.00 0.00 0.00 0.00 0.00 0.00 0.00 0.00 0.01 0.03 0.08 0.15 0.26 0.42 0.61 0.80 1.03 1.27 1.41 1.39 1.35 1.34 1.13 0.96 0.89 0.71 0.57 0.51 0.46 0.37 0.31 0.31 0.33 0.33 0.34 0.36 0.36 0.36 0.37 0.36 0.36"}, "peaks_in_eV_(and_Mb)": {"r²SCAN, whole hole": "537.1 (1.39), 538.3 (1.39)", "r²SCAN, half a hole": "539.6 (1.54), 545.1 (0.48)", "LAK, whole hole": "537.2 (1.42)"}, "edge_eV": {"r²SCAN, whole hole": 533.97, "r²SCAN, half a hole": 534.09, "LAK, whole hole": 533.96}, "mean_energy_eV": {"r²SCAN, whole hole": 539.42, "r²SCAN, half a hole": 540.17, "LAK, whole hole": 539.4}}, "change_from_the_perfect_film_eV": {"edge": {"r²SCAN, whole hole": 1.86, "r²SCAN, half a hole": 2.13, "LAK, whole hole": 1.99}, "mean energy": {"r²SCAN, whole hole": 0.41, "r²SCAN, half a hole": 0.92, "LAK, whole hole": 0.46}}, "run_times": ["r²SCAN ground state, with core levels and field gradients, in VASP, 2 runs (156 to 157 atoms): 536 to 633 s each on 16 vCPUs (AMD EPYC).", "r²SCAN single point with a core hole, and its absorption at that density, in VASP, 2 runs (156 to 157 atoms): 1,125 to 1,568 s each on 16 vCPUs (Intel Xeon).", "r²SCAN single point with half a core hole, and its absorption at that density, in VASP, 2 runs (156 to 157 atoms): 1,495 to 1,822 s each on 16 vCPUs (AMD EPYC, Intel Xeon).", "LAK single point with a core hole, and its absorption at that density, in VASP, 2 runs (156 to 157 atoms): 1,859 to 2,121 s each on 16 vCPUs (AMD EPYC).", "LAK ground state, with core levels and field gradients, in VASP, 2 runs (156 to 157 atoms): 393 to 452 s each on 16 vCPUs (Intel Xeon)."]}